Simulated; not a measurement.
{"formula": "SrCaSe2", "space_group": "R-3m", "property": "spin–orbit splittings at the band edges", "method": {"name": "r²SCAN with spin–orbit coupling", "program": "dft", "known_error": "In our tests on 11 semiconductors with no atom heavier than tellurium, r²SCAN's split-off energies were typically 5% under the measured ones (in Carrier and Wei, arXiv:cond-mat/0403409), while its gaps are usually too narrow, and its spin splittings have had only one test against measurement (Sakano et al., arXiv:1205.3005)."}, "notes": ["The bands, and so the gap, were made self-consistent with spin–orbit coupling, with no atom moved.", "The crystal has an inversion, which with time reversal keeps every level twofold, so no band's spins are split.", "Coordinates of k are in the reciprocal axes of the conventional cell.", "The remaining notes are on the crystal's structure and ground state.", "The gap in r²SCAN+rVV10 is typically 20 to 30% too narrow, by our tests."], "values": {"r²SCAN_gap_without_the_coupling_eV": 2.54, "r²SCAN_gap_with_the_coupling_eV": 2.41, "valence_top_at": "Γ", "conduction_bottom_at": "zone-boundary point k = (0, 0.5, 1)", "valence_split_off_energy_eV": 0.4, "valence_spin_splitting_meV": 0, "valence_spin_splitting_coefficient_α_eV_Å": 0, "conduction_spin_splitting_meV": 0, "conduction_spin_splitting_coefficient_α_eV_Å": 0}, "structure": {"cell": {"a": 4.295, "c": 21.062}, "sites": [["Sr", "3a", 0, 0, 0], ["Ca", "3b", 0, 0, 0.5], ["Se", "6c", 0, 0, 0.2456]], "relaxed_in": "r²SCAN+rVV10", "starting_structure": "a calculated one from the Alexandria database"}, "ground_state": {"method": "r²SCAN+rVV10", "program": "dft", "energy_above_hull_meV_per_atom": 10, "magnetic_order": "none"}, "notes_on_the_results": {"notes": ["Without the coupling, the valence edge at Γ has three levels within 19 meV. With it, the second pair of levels there lies 14 meV lower than the first, and the third 407 meV lower. That fits one threefold level which the crystal field has split, with a split-off energy of 400 meV, though the levels' orbitals weren't examined.", "Without the coupling, the conduction edge isn't a threefold level that lies clear of the other bands, so it gets no split-off energy."]}, "run_times": {"this_property": ["r²SCAN single point, 2 runs (4 atoms): 4 s (108 k-points) and 7 s (392 k-points) on 4 vCPUs (AMD EPYC).", "r²SCAN single point with band energies, 2 runs (4 atoms, 108 k-points): 7 s (bands at 8 k-points) and 9 s (bands at 68 k-points) on 4 vCPUs (AMD EPYC).", "r²SCAN+SOC single point with band energies (4 atoms, 108 k-points, with a search for the band edges over many further k-points): 6 s on 16 vCPUs (AMD EPYC).", "Together these used 3.4 vCPU-minutes."]}}